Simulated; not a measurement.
{"formula": "In2O3", "space_group": "Pbcn", "property": "point defect", "of": {"defect": "F on O's site", "site": ["O", "4c", 0, 0.9573, 0.25]}, "method": {"name": "r²SCAN supercell at one k-point, searched from several starting structures in PBEsol, corrected for its size, and set against HSE06's band edges", "program": "VASP 6.6.1, with our DFT code for the band edges and the permittivity, and pydefect 0.10.1 for the correction", "known_error": "Twenty donors' levels were 0.15 eV from measured ones on average, but the seven deeper than 0.1 eV were 0.4 off and the worst 1.4; formation energies were 0.5 eV off for Schottky and Frenkel pairs, nearly all in halides, and a like calculation of neutral oxygen vacancies was 0.8 eV off."}, "notes": ["Charges from +1 to −1 were calculated, in a supercell of 80 atoms whose images lie 11.0 Å apart. There, at one mean-value k-point, away from Γ, VASP relaxed eleven defect structures with PBEsol, and then, with r²SCAN, the best at each charge that the defect held. A relaxation stops, often at its first step in the second functional, once it is predicted to gain under 4 meV more in the first or 8 meV in the second, and that gain is counted. One that runs out of steps may have up to 50 meV left. The size correction (after Kumagai and Oba) uses a static permittivity of 12.1 to 15.0 by axis. Of two sites it is on the one that is lowest at a charge of +1, by 0.21 eV in PBEsol. Its other charges were started only there, and on another site its levels may differ.", "F₂ and O₂ are taken as no richer than at 1000 K and 1 bar, and all else is at 0 K.", "The remaining notes are on the crystal's structure and ground state.", "The gap of an oxide of Zn, Cd, In or tetravalent Sn in r²SCAN is often half the real one."], "caution": "Some of these results are doubtful; see the notes after them.", "values": {"host_band_gap_eV": 2.48, "stable_charges": [1, 0], "transition_levels": [{"charges": "+1/0", "above_valence_band_eV": 2.46, "below_conduction_band_eV": 0.01, "kind": "shallow donor"}], "formation_energy_with_fermi_level_at_valence_band_top_eV": {"+1": -2.88, "0": -0.41}, "formation_energy_with_fermi_level_in_mid_gap_eV": -1.64, "growth_for_these_energies": {"favours_the_defect": "most", "chemical_potentials_from_elements_at_0_K_eV": {"F": -3.82, "O": -2.87}, "in_equilibrium_with": ["solid InO from Alexandria", "solid InOF from the Materials Project"]}}, "structure": {"cell": {"a": 7.974, "b": 5.516, "c": 5.611}, "sites": [["In", "8d", 0.1146, 0.2475, 0.0288], ["O", "4c", 0, 0.9573, 0.25], ["O", "8d", 0.1508, 0.3903, 0.3955]], "relaxed_in": "r²SCAN", "starting_structure": "a calculated one from the Materials Project"}, "ground_state": {"method": "r²SCAN", "program": "our DFT code", "energy_above_hull_meV_per_atom": 39, "magnetic_order": "none"}, "notes_on_the_results": {"notes": ["Its formation energy is below zero at every Fermi level, so either the crystal takes up this defect in bulk, or a competing phase that would limit it isn't listed.", "Aligned by the mean electrostatic potential, HSE06's valence-band top lies 0.74 eV below r²SCAN's, and its conduction-band bottom 0.15 eV above r²SCAN's, whose gap is 1.59 eV with the supercell's settings. Unless it is said below, a deep level stays put while those edges move, so its depth changes by that edge's shift.", "The level (+1/0) is shallow: no deeper state of its electron was found by a search that began in PBEsol, and a hydrogen-like model with a calculated band mass of 0.18 free-electron masses binds it by roughly 0.014 eV.", "At a charge of +1, it has 4 In at 2.24 to 2.37 Å, where O had 4 In at 2.14 to 2.22 Å.", "At a charge of −1 the extra electrons spread widely from each of the search's usual starting structures that settled in PBEsol, whose conduction band lies too low. So four distorted starting structures were relaxed again at a k-point where that band lies 1.05 eV higher. None gave a settled structure with those electrons localised in the gap. A DX centre isn't ruled out.", "Only the nearest neighbours are listed, so longer bonds may be left out. HSE06 often makes so wide a gap too narrow, by a few tenths of an eV or, in the widest, by over 2 eV, so levels may lie further from one edge or both than is given, and one just inside the true gap may be missed. The edges' error also passes into the formation energies of charged states, and of those with a shallow or localised carrier.", "The remaining notes are on the crystal's structure and ground state.", "The crystal lies 39 meV per atom above another structure of this formula, a measured one (COD 2310009) in space group Ia-3."]}, "run_times": {"this_property": ["Our DFT code, r²SCAN single point (20 atoms, 36 k-points): 10 s on 4 vCPUs (AMD EPYC).", "Our DFT code, HSE06 single point with band energies (20 atoms, 32 k-points, bands at 2 k-points): 2.6 min on 16 vCPUs (Intel Xeon).", "Our DFT code, r²SCAN single point with band energies (20 atoms, 90 k-points, bands at 4 k-points): 10 s on 4 vCPUs (AMD EPYC).", "Our DFT code, r²SCAN DFPT Γ-point phonons, permittivity and Born charges with their ground state (20 atoms, 72 k-points, further k-points of its own for the field's response): 2.3 min on 16 vCPUs (AMD EPYC).", "pydefect, finite-size charge corrections, 10 runs: 1 to 4 s each on 4 vCPUs (AMD EPYC), summing to 21 s.", "Its runs, timed or not, include those on the perfect crystal, and any on an element, but not those behind its hull of competing phases."]}}